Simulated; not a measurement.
{"formula": "Ca2Pd4InAs3", "space_group": "P-4m2", "property": "electric field gradients and quadrupole couplings", "method": {"name": "r²SCAN", "program": "dft", "known_error": "In our tests on 74 crystals, 83 quadrupole couplings of various elements lay typically 10% from the measured ones, and within 25% four times in five, though small ones can be far off."}, "notes": ["The gradients are for atoms at rest. Vzz is the tensor's principal value of largest size. A coupling is the size of eQVzz/h, for the isotope's tabulated quadrupole moment Q (Stone, IAEA, INDC(NDS)-0833, 2021). A site's number counts its element's sites in the structure's order.", "Spin–orbit coupling is left out, which can move the gradients at and beside In. In our tests it moved some heavy elements' by next to nothing, and Bi's in Bi₂Se₃ by over half."], "caution": "Some of these results are doubtful; see the notes after them.", "structure": {"cell": {"a": 4.217, "c": 11.004}, "sites": [["Ca", "2g", 0, 0.5, 0.2326], ["Pd", "1a", 0, 0, 0], ["Pd", "1b", 0.5, 0.5, 0], ["Pd", "2g", 0, 0.5, 0.6486], ["In", "1c", 0.5, 0.5, 0.5], ["As", "1d", 0, 0, 0.5], ["As", "2g", 0, 0.5, 0.8694]], "relaxed_in": "r²SCAN", "starting_structure": "a calculated one from the Alexandria database"}, "values": {"sites": {"Ca": {"Vzz_1e21_V_per_m2": -0.87, "asymmetry": 0.86, "isotope": "43Ca", "quadrupole_coupling_size_MHz": 0.861, "highest_NQR_line_MHz": 0.17}, "Pd1": {"Vzz_1e21_V_per_m2": null}, "Pd2": {"Vzz_1e21_V_per_m2": null}, "Pd3": {"Vzz_1e21_V_per_m2": null}, "In": {"Vzz_1e21_V_per_m2": -10.9, "asymmetry": 0.0, "isotope": "115In", "quadrupole_coupling_size_MHz": 204, "highest_NQR_line_MHz": 34.0}, "As1": {"Vzz_1e21_V_per_m2": -3.29, "asymmetry": 0.0, "Vzz_axis": "along c", "isotope": "75As", "quadrupole_coupling_size_MHz": 24.7, "highest_NQR_line_MHz": 12.4}, "As2": {"Vzz_1e21_V_per_m2": 0.61, "asymmetry": 0.31, "Vzz_axis": "at right angles to c", "isotope": "75As", "quadrupole_coupling_size_MHz": 4.57, "highest_NQR_line_MHz": 2.32}}}, "ground_state": {"method": "r²SCAN", "program": "dft", "energy_above_hull_meV_per_atom": 80, "magnetic_order": "none"}, "notes_on_the_results": {"notes": ["In 10²¹ V/m², Vzz comes out as +2.0 (asymmetry 0.00) at Pd1, +2.34 (asymmetry 0.00) at Pd2 and +5.35 (asymmetry 0.84) at Pd3. That isn't given as a value, since it's what is left of large parts that cancel, on which our codes have disagreed.", "At As1, a coarser mesh of k-points changes the gradient by 5%.", "At As2, a coarser mesh of k-points changes the gradient by 8%.", "By Löwdin's projections, As1's p orbital along the axis of Vzz holds 1.30 electrons, and the two across it 1.16 each on average; As2's p orbital along the axis of Vzz holds 1.27 electrons, and the two across it 1.26 each on average. These counts move charge from anions to cations, so they compare only between sites with like neighbours, and to about 0.03 electron. In our tests an imbalance of under 0.2 electron followed the gradient poorly.", "At Ca and In, a coarser mesh of k-points may change the gradient by up to a quarter, or by 0.04 × 10²¹ V/m² where it is small.", "Where the asymmetry is near 1, Vzz's sign and axis say little."]}, "run_times": {"this_property": ["r²SCAN single point with electric field gradients (10 atoms, 1,960 k-points): 30 s on 16 vCPUs (AMD EPYC).", "r²SCAN single point with electric field gradients (10 atoms, 968 k-points): 78 s on 4 vCPUs (AMD EPYC).", "r²SCAN single point (10 atoms, 432 k-points): 45 s on 4 vCPUs (AMD EPYC).", "Together these used 16 vCPU-minutes."]}}